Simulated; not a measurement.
{"formula": "TiNiPdIn", "space_group": "F-43m", "property": "plasma frequency and Fermi velocity", "method": {"name": "r²SCAN", "program": "The DFT code and BoltzTraP2 26.3.1", "known_error": "In our tests on 28 metals, its plasma frequencies missed the measured ones by 13% in the median and were mostly too high, most of all in the magnets Fe and FeSn, at 1.7 and 2.6 times the measured."}, "notes": ["BoltzTraP2 interpolated the bands from 120 irreducible k-points. The sums over the Fermi surface are at 300 K, without spin–orbit coupling. The plasma frequency is Drude's, unscreened. All electrons are taken to have one mean free path λ, which isn't calculated. Correlations that make electrons heavier are left out."], "values": {"plasma_frequency_eV": 3.93, "rms_fermi_velocity_1e5_m_per_s": 3.23, "resistivity_times_mean_free_path_1e-16_ohm_m2": 10.9}, "structure": {"cell": {"a": 6.251}, "sites": [["Ti", "4a", 0, 0, 0], ["Ni", "4c", 0.25, 0.25, 0.25], ["Pd", "4d", 0.75, 0.75, 0.75], ["In", "4b", 0.5, 0.5, 0.5]], "relaxed_in": "r²SCAN", "starting_structure": "a calculated one from the Open Quantum Materials Database"}, "ground_state": {"method": "r²SCAN", "program": "dft", "energy_above_hull_meV_per_atom": 72, "magnetic_order": "none"}, "notes_on_the_results": {"notes": ["On their own k-mesh, these sums have 0.87 states per eV and atom at the Fermi level."]}, "run_times": {"this_property": ["r²SCAN single point with band energies, 3 runs (4 atoms, 9×9×9 k-mesh): from 8 s (bands at 56 k-points) to 20 s (bands at 320 k-points) on 4 vCPUs (AMD EPYC), summing to 39 s.", "BoltzTraP2, band interpolation and Boltzmann transport, 2 runs (4 atoms, 4 bands): 4 s (56 irreducible k-points) and 4 s (120 irreducible k-points) on 4 vCPUs (Intel Xeon).", "Together these used 3.1 vCPU-minutes."]}}